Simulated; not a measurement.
{"formula": "Mn2O3", "space_group": "Pbca", "property": "an error bar on a formation energy", "method": {"name": "BEEF-vdW's ensemble, starting from the crystal as relaxed in r²SCAN+U (U = 1.7 eV on Mn)", "program": "VASP 6.6.1", "settings": {"compare": "elements"}, "run_in": "BEEF-vdW", "as_run": ["Energies in BEEF-vdW, by VASP. Each spread is one standard deviation over its ensemble of functionals, with the structures and densities held.", "The crystal was relaxed again in BEEF-vdW, from its ground state's magnetic order, and its volume grew by 3.0% and its space group became Ia-3."], "by_quantity": ["formation energy: BEEF-vdW, with its ensemble's spread"], "in_general": "The crystal, its elements and competing phases are relaxed in BEEF-vdW, which has an ensemble of variants (Wellendorff et al., 2012). All variants are GGAs with the same dispersion, so their spread misses shared errors. Of our 124 nonmagnetic compounds, 65% had a measured enthalpy within one spread. BEEF-vdW's formation enthalpies averaged 0.18 eV per atom too shallow for insulators, 0.12 for carbides, nitrides and borides, and about right for intermetallics. VASP gives the energies, their parts, forces and stresses, and ASE makes the ensemble's members from the parts. Our own scripts step the structures to their minima, take differences between phases, and work out the members' spread and shares."}, "notes": ["Energies in BEEF-vdW, by VASP. Each spread is one standard deviation over its ensemble of functionals, with the structures and densities held.", "It wasn't set against any competing phase.", "BEEF-vdW is run without the Hubbard U that the ground state had on Mn, so a partly filled shell's gap may shrink or close.", "All the ensemble's functionals are GGAs, so its spread leaves out what a U or exact exchange would do to d or f electrons with moments. Our 124 test compounds had no moments."], "values": {"formation_energy_in_BEEF-vdW_in_eV_per_atom": -1.732, "spread_of_the_formation_energy_over_BEEF-vdW's_ensemble_in_eV_per_atom": 0.283}, "structure": {"cell": {"a": 9.476, "b": 9.482, "c": 9.443}, "sites": [["Mn", "4a", 0, 0, 0], ["Mn", "4b", 0, 0, 0.5], ["Mn", "8c", 0.0091, 0.2472, 0.2157], ["Mn", "8c", 0.2133, 0.0012, 0.7546], ["Mn", "8c", 0.243, 0.7145, 0.0075], ["O", "8c", 0.0781, 0.6261, 0.1491], ["O", "8c", 0.0859, 0.1281, 0.8592], ["O", "8c", 0.1207, 0.646, 0.4204], ["O", "8c", 0.1373, 0.1482, 0.5911], ["O", "8c", 0.1424, 0.5823, 0.8782], ["O", "8c", 0.1533, 0.0866, 0.1367]], "relaxed_in": "r²SCAN+U (U = 1.7 eV on Mn)", "starting_structure": "a measured one from the Crystallography Open Database"}, "notes_on_the_results": {"notes": ["The crystal was relaxed again in BEEF-vdW, from its ground state's magnetic order, and its volume grew by 3.0% and its space group became Ia-3.", "Formation energy: −1.732 eV per atom, with a spread of 0.283, from α-Mn (space group I-43m, taken as ferrimagnetic, unlike the real metal) and O₂ molecules."], "on_the_method": {"uncertainty_of_the_calculation": {"formation energy": "0.28 eV per atom"}}}, "run_times": {"this_calculation": ["VASP, BEEF-vdW single point (80 atoms, 8 k-points, spin-polarised, light settings): 21 min on 32 vCPUs (Intel Xeon).", "The learned potential PET-OMat, finite-difference Hessian to precondition DFT's relaxation, 2 runs (80 atoms): 20 to 24 s each on 4 vCPUs (AMD EPYC).", "VASP, BEEF-vdW relaxation, 2 runs (80 atoms, spin-polarised): 4.0 h (54 k-points, 3 steps) and 8.0 h (36 k-points, 7 steps) on 32 vCPUs.", "VASP, BEEF-vdW single point with its error ensemble, 2 runs (spin-polarised): 30 min (29 atoms, 6×6×6 k-mesh) and 2.1 h (80 atoms, 54 k-points) on 32 vCPUs.", "VASP, BEEF-vdW single point with its error ensemble (2 atoms, 1 k-point, spin-polarised): 4.4 min on 16 vCPUs (AMD EPYC).", "Together these used 480 vCPU-hours."]}}